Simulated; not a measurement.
{"formula": "Mn(NH2SO3)2·4H2O", "space_group": "P2_1/c", "property": "relaxed structure and formation energy", "method": {"name": "r²SCAN+U+rVV10 (U = 1.7 eV on Mn)", "program": "dft", "known_error": "On molecular and organic crystals with hydrogen in our tests, none with a Hubbard U, it put 14 formation energies 0.1 eV per atom below their measured enthalpies, and made volumes 5% too small, on average. Its competing phases and elements may have used any of our builds. Put on one zero, their energies agreed within 0.13 meV per atom in nine of ten, but about one magnetic run in fifty ended in another state."}, "notes": ["The hull is built from a list of measured and predicted phases of these elements, in the same method. Most of those were relaxed by a learned potential and then loosely by DFT, which in a few left the potential's cell as it was.", "The energies of the metals with a U, and of O₂, F₂ and Cl₂, each have a shift that is fitted to measured formation enthalpies.", "The formation energy leaves out zero-point energy, which matters with so much hydrogen, and in our tests those of compounds rich in N–H bonds lay 0.06 to 0.19 eV per atom below their measured enthalpies.", "A label such as H1 counts that element's sites, in the structure's order.", "Our list of phases has no other structure of this formula, so none was compared.", "In our tests on oxides of divalent Mn or Ni, the gap in r²SCAN with a U was mostly too narrow, by up to 1.8 eV.", "r²SCAN+U+rVV10 can choose the wrong magnetic order, or give one to a crystal that really has none."], "caution": "Some of these results are doubtful; see the notes after them.", "values": {"formation_energy_eV_per_atom": -1.115, "energy_above_hull_meV_per_atom": 60, "band_gap_eV": 4.39, "gap_is_direct": true, "least_direct_gap_eV": 4.39, "density_g_per_cm3": 2.22, "volume_Å3_per_atom": 8.83, "magnetic_order": "ferromagnetic", "kind_of_order_is_decided_in_this_method": false, "net_moment_μB_per_formula_unit": 5.0, "dimensions_of_bonding": 0, "is_polar": false, "nearest_neighbours_Å": {"H–O": 0.97, "N–H": 1.02, "S–O": 1.45, "Mn–O": 2.15}, "neighbours": {"N": "2 H at 1.02 and 1.03 Å (109° apart) and 1 S at 1.66 Å", "H1": "1 N at 1.03 Å, facing 1 O at 1.99 Å (N–H···O 161°)", "H2 and H3": "1 O at 0.98 Å, facing 1 O at 1.75 Å (O–H···O 168 to 169°)", "H4": "1 O at 0.99 Å, facing 1 N at 1.82 Å (O–H···N 157°)", "H5": "1 O at 0.97 Å, facing 1 O at 1.92 Å (O–H···O 141°)", "H6": "1 N at 1.02 Å, facing 1 O at 2.30 Å (N–H···O 159°)", "Mn": "6 O (2 at 2.15, 2 at 2.17 and 2 at 2.19 Å) [MnO₆ octahedron, angles 86 to 94°]", "S": "3 O (1 at 1.45 and 2 at 1.47 Å) and 1 N at 1.66 Å", "O1": "1 S at 1.47 Å and 1 Mn at 2.17 Å (S–O–Mn 136°)", "O2 and O4": "2 H at 0.97 to 0.99 Å (106 to 110° apart) and 1 Mn at 2.15 to 2.19 Å", "O3 and O5": "1 S at 1.45 to 1.47 Å"}, "lowest_mixture_of_other_formulas": [{"formula": "(NH4)2SO4", "space_group": "Pna2_1", "share_of_atoms": 0.444, "formation_energy_eV_per_atom": -0.934, "structure_is_from": "the Materials Project"}, {"formula": "(NH4)2Mn(SO4)2·6H2O", "space_group": "P2_1/c", "share_of_atoms": 0.289, "formation_energy_eV_per_atom": -1.149, "structure_is_from": "the Materials Project"}, {"formula": "MnSO4·H2O", "space_group": "C2/c", "share_of_atoms": 0.267, "formation_energy_eV_per_atom": -1.601}], "energy_above_that_mixture_meV_per_atom": 60}, "structure": {"cell": {"a": 6.014, "b": 5.202, "c": 15.25, "beta": 91.97}, "sites": [["N", "4e", 0.2602, 0.0688, 0.3133], ["H", "4e", 0.1068, 0.1277, 0.2898], ["H", "4e", 0.2375, 0.7162, 0.1275], ["H", "4e", 0.2291, 0.5597, 0.0395], ["H", "4e", 0.3091, 0.1933, 0.4236], ["H", "4e", 0.4133, 0.2183, 0.0176], ["H", "4e", 0.3759, 0.1176, 0.2688], ["Mn", "2a", 0, 0, 0], ["S", "4e", 0.254, 0.7507, 0.3245], ["O", "4e", 0.0624, 0.7073, 0.3795], ["O", "4e", 0.2268, 0.7346, 0.0637], ["O", "4e", 0.2186, 0.6315, 0.2379], ["O", "4e", 0.2771, 0.2309, 0.4856], ["O", "4e", 0.4674, 0.6809, 0.3649]], "relaxed_in": "r²SCAN+U+rVV10 (U = 1.7 eV on Mn)", "before_relaxation": {"source": "a calculated one from the Materials Project", "space_group": "P2_1/c", "cell": {"a": 6.252, "b": 5.441, "c": 15.523, "beta": 92.44}, "sites": [["N", "4e", 0.2724, 0.0416, 0.3193], ["H", "4e", 0.1367, 0.1074, 0.2872], ["H", "4e", 0.2016, 0.7195, 0.1276], ["H", "4e", 0.216, 0.5652, 0.0412], ["H", "4e", 0.3135, 0.1968, 0.4331], ["H", "4e", 0.3985, 0.2156, 0.029], ["H", "4e", 0.4031, 0.082, 0.2836], ["Mn", "2a", 0, 0, 0], ["S", "4e", 0.254, 0.7339, 0.3259], ["O", "4e", 0.0673, 0.6919, 0.3795], ["O", "4e", 0.2064, 0.7346, 0.0643], ["O", "4e", 0.2146, 0.631, 0.2388], ["O", "4e", 0.272, 0.2322, 0.4932], ["O", "4e", 0.4585, 0.6561, 0.3656]]}}, "notes_on_the_results": {"notes": ["DFT reaches this structure both by itself and after a learned potential has taken the relaxation's first steps. No distortion of lower symmetry was looked for, except any that an order of spins or orbitals brings, so the crystal may be unstable against one.", "Another state ties with parallel spins, which are shown by convention.", "The lowest orders that were compared lie within 1 meV per magnetic atom of each other, so in this method the crystal would order only below about 10 K, if at all, unless other pairs of spins couple more strongly.", "Through its 6 O, Mn shares corners with 2 S. Through its 1 N and 3 O, S shares a corner with 1 Mn.", "The strongest bonds, judged by their lengths, form separate MnN₂H₁₂S₂O₁₀ groups, and the shortest contact between those is H–O at 1.75 Å. Between atoms other than H it is O–O at 2.71 Å.", "The formation energy is relative to N₂ molecules, H₂ molecules, Mn's fitted energy, orthorhombic S₈ and O₂'s fitted energy.", "The relaxed crystal is itself among the listed phases, one from the Materials Project, and the Materials Project or the COD lists a sample in its space group.", "The magnetic order is undecided, since the lowest states are too close to rank with confidence.", "The gap depends on the order: in r²SCAN+U+rVV10 and on the same k-points, another state, with opposed spins and no net moment, has a gap that is 0.19 eV wider.", "Occupations of the d shells' natural orbitals, out of 1 for each spin, with U = 1.7 eV on Mn: Mn, majority 1.00 × 3, 0.99 × 2 and minority 0.08, 0.07, 0.02 × 2, 0.01.", "The band gap is direct, at Γ. Both edges of the gap belong to the majority spin."]}, "run_times": {"relaxation_and_ground_state": ["The learned potential PET-OMat, first guess at the structure, which DFT may not use (54 atoms): 14 s on 4 vCPUs (Intel Xeon).", "r²SCAN+U+rVV10 single point, 14 runs (spin-polarised): from 8 s (54 atoms, 18 k-points) to 26 s (54 atoms, 12 k-points, light settings) on 16 vCPUs, summing to 2.8 min.", "r²SCAN+U+rVV10 relaxation, 6 runs (spin-polarised): from 25 s (54 atoms, 80 k-points, 2 steps) to 86 s (108 atoms, 48 k-points, 2 steps) on 16 vCPUs, summing to 4.4 min.", "r²SCAN+U+rVV10 single point with band energies, 2 runs (54 atoms, 96 k-points, spin-polarised): 32 s (bands at 5 k-points) and 51 s (bands at 55 k-points) on 16 vCPUs.", "Together these used 2.3 vCPU-hours."]}}